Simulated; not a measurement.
{"formula": "PtSbAs", "space_group": "P2_1/c", "property": "orbital make-up of the electronic states", "method": {"name": "r²SCAN, with Löwdin's projections of the states", "program": "our DFT code", "known_error": "In our tests on 61 crystals, our DFT code and VASP agreed within 0.05 eV on a centre and 1 point on a share nine times in ten, but another choice of orbitals often changes a share by 10 to 60% of itself, and typically moves a centre by 0.1 eV, or by 0.3 for an early metal's d and 0.7 for a metal's p."}, "notes": ["Our DFT code projects the states on free atoms' orbitals, made orthogonal by Löwdin's method, and our own script averages over energy, so counts and shares are approximate.", "A shell's centre is the mean energy of the middle 80% of its filled states, over all its element's atoms, and its marks are the means around their 10% and 90% points. Its count includes its share of the bonds, so a formally empty shell has one too.", "Energies are from the Fermi level, and states are counted down to −12 eV, or −17 for Sb 5s, Sb 5p, As 4s and As 4p. A shell may have gaps between its marks, so its centre is a mean and needn't be a level. Weight in a distant band can pull a mark far out, and the centre too.", "Densities of states are of both spins, and are converged to about 5%, except beside narrow peaks and in dips. Those at the Fermi level are averaged over about 0.1 eV, so beside a steep edge they take in its tail.", "The rest of the states lies in shells that aren't named, such as most elements' outer s, or in no orbital, as between the atoms. Most metals' empty p shells aren't projected on, so their neighbours' counts and shares take in part of that weight.", "These states are calculated without spin–orbit coupling, which would split Pt 5d and Sb 5p."], "caution": "The crystal's structure or ground state is in some doubt; see the notes after the results.", "structure": {"cell": {"a": 6.461, "b": 6.27, "c": 6.468, "beta": 103.78}, "sites": [["Pt", "4e", 0.2386, 0.0091, 0.2455], ["Sb", "4e", 0.3496, 0.6225, 0.1494], ["As", "4e", 0.1411, 0.1281, 0.8587]], "relaxed_in": "r²SCAN", "starting_structure": "a calculated one from the Alexandria database"}, "values": {"filled_shells": {"Pt 5d": {"electrons_per_atom": 8.8, "centre_eV": -4.39, "lower_mark_eV": -6.2, "upper_mark_eV": -2.7}, "Sb 5s": {"electrons_per_atom": 1.7, "centre_eV": -9.8, "lower_mark_eV": -12.4, "upper_mark_eV": -4.1}, "Sb 5p": {"electrons_per_atom": 3.2, "centre_eV": -3.85, "lower_mark_eV": -7.9, "upper_mark_eV": -1.1}, "As 4s": {"electrons_per_atom": 1.7, "centre_eV": -11.45, "lower_mark_eV": -13.1, "upper_mark_eV": -5.4}, "As 4p": {"electrons_per_atom": 3.5, "centre_eV": -3.86, "lower_mark_eV": -7.2, "upper_mark_eV": -1.1}}, "states_at_the_fermi_level_per_eV_per_atom": 0.14, "mean_states_per_eV_per_atom_in_ranges_from_the_fermi_level": {"−1.5 to 0 eV": 0.31, "−0.3 to 0 eV": 0.15, "0 to 0.3 eV": 0.13, "0 to 1.5 eV": 0.32}, "shares_at_the_fermi_level_percent": {"As 4p": 32, "Sb 5p": 32, "Pt 5d": 19, "Sb 5s": 7, "As 4s": 5, "the rest": 5}, "states_at_the_fermi_level_per_eV_per_atom_of_its_element": {"Pt 5d": 0.077, "Sb 5s": 0.028, "Sb 5p": 0.13, "As 4s": 0.021, "As 4p": 0.13}}, "ground_state": {"method": "r²SCAN", "program": "our DFT code", "energy_above_hull_meV_per_atom": 42, "magnetic_order": "none"}, "notes_on_the_results": {"notes": ["Within 1.5 eV of the Fermi level the density of states, per eV and atom and averaged over about 0.1 eV, is highest (0.53) at the lower end of that range. Within 1.5 eV of the Fermi level it is lowest (0.13) at +0.10 eV.", "The remaining notes are on the crystal's structure and ground state.", "Another structure of this formula, one built by analogy with a form of PtBiSb, in space group P2_13, lies 24 meV per atom below the crystal."]}, "run_times": {"this_property": ["Our DFT code, r²SCAN single point with density of states (12 atoms, 6×6×6 k-mesh, 11×11×11 k-mesh for the density of states): 55 s on 16 vCPUs (Intel Xeon)."]}}